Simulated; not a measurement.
{"formula": "C25H30Cl2FeN6O8", "space_group": "P1", "property": "electric field gradients and quadrupole couplings", "method": {"name": "r²SCAN+rVV10", "program": "dft", "known_error": "In our tests on 74 crystals, 83 quadrupole couplings of various elements lay typically 10% from the measured ones, and within 25% four times in five, though small ones can be far off."}, "notes": ["The gradients are for atoms at rest. Vzz is the tensor's principal value of largest size. A coupling is the size of eQVzz/h, for the isotope's tabulated quadrupole moment Q (Stone, IAEA, INDC(NDS)-0833, 2021). A site's number counts its element's sites in the structure's order.", "Our tests had no ²H, and no ¹⁴N in a molecule. Where water or a CH₃, NH₃ or NH₄ group turns, a measured coupling is an average, and can be far smaller.", "The remaining notes are on the crystal's structure and ground state.", "In a crystal of molecules, the gap in r²SCAN+rVV10 was typically 35 to 45% narrower than by G₀W₀ in our tests."], "caution": "Some of these results are doubtful; see the notes after them.", "values": {"sites": {"N1": {"Vzz_1e21_V_per_m2": -5.62, "asymmetry": 0.11, "isotope": "14N", "quadrupole_coupling_size_MHz": 2.78, "highest_NQR_line_MHz": 2.16}, "N2": {"Vzz_1e21_V_per_m2": -7.51, "asymmetry": 0.05, "isotope": "14N", "quadrupole_coupling_size_MHz": 3.71, "highest_NQR_line_MHz": 2.82}, "N3": {"Vzz_1e21_V_per_m2": -5.31, "asymmetry": 0.08, "isotope": "14N", "quadrupole_coupling_size_MHz": 2.62, "highest_NQR_line_MHz": 2.02}, "N4": {"Vzz_1e21_V_per_m2": -4.55, "asymmetry": 0.1, "isotope": "14N", "quadrupole_coupling_size_MHz": 2.25, "highest_NQR_line_MHz": 1.74}, "N5": {"Vzz_1e21_V_per_m2": -4.57, "asymmetry": 0.07, "isotope": "14N", "quadrupole_coupling_size_MHz": 2.26, "highest_NQR_line_MHz": 1.73}, "N6": {"Vzz_1e21_V_per_m2": -5.6, "asymmetry": 0.11, "isotope": "14N", "quadrupole_coupling_size_MHz": 2.77, "highest_NQR_line_MHz": 2.15}, "H1": {"Vzz_1e21_V_per_m2": 2.82, "asymmetry": 0.1, "isotope": "2H", "quadrupole_coupling_size_MHz": 0.195, "highest_NQR_line_MHz": 0.151}, "H2": {"Vzz_1e21_V_per_m2": 2.79, "asymmetry": 0.03, "isotope": "2H", "quadrupole_coupling_size_MHz": 0.193, "highest_NQR_line_MHz": 0.146}, "H3": {"Vzz_1e21_V_per_m2": 2.81, "asymmetry": 0.05, "isotope": "2H", "quadrupole_coupling_size_MHz": 0.194, "highest_NQR_line_MHz": 0.148}, "H4": {"Vzz_1e21_V_per_m2": 2.67, "asymmetry": 0.07, "isotope": "2H", "quadrupole_coupling_size_MHz": 0.185, "highest_NQR_line_MHz": 0.142}, "H5": {"Vzz_1e21_V_per_m2": 2.8, "asymmetry": 0.06, "isotope": "2H", "quadrupole_coupling_size_MHz": 0.194, "highest_NQR_line_MHz": 0.148}, "H6": {"Vzz_1e21_V_per_m2": 2.87, "asymmetry": 0.06, "isotope": "2H", "quadrupole_coupling_size_MHz": 0.198, "highest_NQR_line_MHz": 0.152}, "H7": {"Vzz_1e21_V_per_m2": 2.84, "asymmetry": 0.04, "isotope": "2H", "quadrupole_coupling_size_MHz": 0.196, "highest_NQR_line_MHz": 0.149}, "H8": {"Vzz_1e21_V_per_m2": 2.6, "asymmetry": 0.1, "isotope": "2H", "quadrupole_coupling_size_MHz": 0.179, "highest_NQR_line_MHz": 0.139}, "H9": {"Vzz_1e21_V_per_m2": 2.8, "asymmetry": 0.04, "isotope": "2H", "quadrupole_coupling_size_MHz": 0.194, "highest_NQR_line_MHz": 0.147}, "H10": {"Vzz_1e21_V_per_m2": 2.59, "asymmetry": 0.08, "isotope": "2H", "quadrupole_coupling_size_MHz": 0.179, "highest_NQR_line_MHz": 0.138}, "H11": {"Vzz_1e21_V_per_m2": 2.78, "asymmetry": 0.04, "isotope": "2H", "quadrupole_coupling_size_MHz": 0.192, "highest_NQR_line_MHz": 0.146}, "H12": {"Vzz_1e21_V_per_m2": 2.79, "asymmetry": 0.05, "isotope": "2H", "quadrupole_coupling_size_MHz": 0.193, "highest_NQR_line_MHz": 0.147}, "H13": {"Vzz_1e21_V_per_m2": 2.79, "asymmetry": 0.04, "isotope": "2H", "quadrupole_coupling_size_MHz": 0.192, "highest_NQR_line_MHz": 0.146}, "H14": {"Vzz_1e21_V_per_m2": 2.74, "asymmetry": 0.03, "isotope": "2H", "quadrupole_coupling_size_MHz": 0.19, "highest_NQR_line_MHz": 0.144}, "H15": {"Vzz_1e21_V_per_m2": 2.72, "asymmetry": 0.05, "isotope": "2H", "quadrupole_coupling_size_MHz": 0.188, "highest_NQR_line_MHz": 0.144}, "H16": {"Vzz_1e21_V_per_m2": 2.9, "asymmetry": 0.07, "isotope": "2H", "quadrupole_coupling_size_MHz": 0.201, "highest_NQR_line_MHz": 0.154}, "H17": {"Vzz_1e21_V_per_m2": 2.89, "asymmetry": 0.05, "isotope": "2H", "quadrupole_coupling_size_MHz": 0.2, "highest_NQR_line_MHz": 0.152}, "H18": {"Vzz_1e21_V_per_m2": 2.65, "asymmetry": 0.04, "isotope": "2H", "quadrupole_coupling_size_MHz": 0.183, "highest_NQR_line_MHz": 0.139}, "H19": {"Vzz_1e21_V_per_m2": 2.79, "asymmetry": 0.04, "isotope": "2H", "quadrupole_coupling_size_MHz": 0.193, "highest_NQR_line_MHz": 0.146}, "H20": {"Vzz_1e21_V_per_m2": 2.64, "asymmetry": 0.04, "isotope": "2H", "quadrupole_coupling_size_MHz": 0.183, "highest_NQR_line_MHz": 0.139}, "H21": {"Vzz_1e21_V_per_m2": 2.8, "asymmetry": 0.05, "isotope": "2H", "quadrupole_coupling_size_MHz": 0.194, "highest_NQR_line_MHz": 0.147}, "H22": {"Vzz_1e21_V_per_m2": 2.78, "asymmetry": 0.05, "isotope": "2H", "quadrupole_coupling_size_MHz": 0.192, "highest_NQR_line_MHz": 0.146}, "H23": {"Vzz_1e21_V_per_m2": 2.76, "asymmetry": 0.03, "isotope": "2H", "quadrupole_coupling_size_MHz": 0.191, "highest_NQR_line_MHz": 0.145}, "H24": {"Vzz_1e21_V_per_m2": 2.83, "asymmetry": 0.05, "isotope": "2H", "quadrupole_coupling_size_MHz": 0.196, "highest_NQR_line_MHz": 0.149}, "H25": {"Vzz_1e21_V_per_m2": 2.75, "asymmetry": 0.09, "isotope": "2H", "quadrupole_coupling_size_MHz": 0.19, "highest_NQR_line_MHz": 0.146}, "H26": {"Vzz_1e21_V_per_m2": 2.55, "asymmetry": 0.08, "isotope": "2H", "quadrupole_coupling_size_MHz": 0.176, "highest_NQR_line_MHz": 0.136}, "H27": {"Vzz_1e21_V_per_m2": 2.8, "asymmetry": 0.06, "isotope": "2H", "quadrupole_coupling_size_MHz": 0.193, "highest_NQR_line_MHz": 0.148}, "H28": {"Vzz_1e21_V_per_m2": 2.65, "asymmetry": 0.06, "isotope": "2H", "quadrupole_coupling_size_MHz": 0.183, "highest_NQR_line_MHz": 0.14}, "H29": {"Vzz_1e21_V_per_m2": 2.64, "asymmetry": 0.07, "isotope": "2H", "quadrupole_coupling_size_MHz": 0.183, "highest_NQR_line_MHz": 0.14}, "H30": {"Vzz_1e21_V_per_m2": 2.78, "asymmetry": 0.09, "isotope": "2H", "quadrupole_coupling_size_MHz": 0.192, "highest_NQR_line_MHz": 0.148}, "Fe": {"Vzz_1e21_V_per_m2": 1.94, "asymmetry": 0.83}, "C1": {"Vzz_1e21_V_per_m2": -2.49, "asymmetry": 0.93}, "C2": {"Vzz_1e21_V_per_m2": 3.01, "asymmetry": 0.46}, "C3": {"Vzz_1e21_V_per_m2": -2.34, "asymmetry": 0.84}, "C4": {"Vzz_1e21_V_per_m2": 3.11, "asymmetry": 0.15}, "C5": {"Vzz_1e21_V_per_m2": 0.88, "asymmetry": 0.75}, "C6": {"Vzz_1e21_V_per_m2": -2.84, "asymmetry": 0.85}, "C7": {"Vzz_1e21_V_per_m2": 3.02, "asymmetry": 0.12}, "C8": {"Vzz_1e21_V_per_m2": 3.44, "asymmetry": 0.07}, "C9": {"Vzz_1e21_V_per_m2": 3.17, "asymmetry": 0.43}, "C10": {"Vzz_1e21_V_per_m2": -2.34, "asymmetry": 0.96}, "C11": {"Vzz_1e21_V_per_m2": 3.06, "asymmetry": 0.15}, "C12": {"Vzz_1e21_V_per_m2": 0.96, "asymmetry": 0.44}, "C13": {"Vzz_1e21_V_per_m2": 2.63, "asymmetry": 0.18}, "C14": {"Vzz_1e21_V_per_m2": 3.41, "asymmetry": 0.08}, "C15": {"Vzz_1e21_V_per_m2": 2.23, "asymmetry": 0.17}, "C16": {"Vzz_1e21_V_per_m2": -3.57, "asymmetry": 0.02}, "C17": {"Vzz_1e21_V_per_m2": 2.28, "asymmetry": 0.31}, "C18": {"Vzz_1e21_V_per_m2": 1.03, "asymmetry": 0.09}, "C19": {"Vzz_1e21_V_per_m2": -3.47, "asymmetry": 0.02}, "C20": {"Vzz_1e21_V_per_m2": 3.14, "asymmetry": 0.16}, "C21": {"Vzz_1e21_V_per_m2": 3.35, "asymmetry": 0.11}, "C22": {"Vzz_1e21_V_per_m2": -2.76, "asymmetry": 0.92}, "C23": {"Vzz_1e21_V_per_m2": 3.01, "asymmetry": 0.14}, "C24": {"Vzz_1e21_V_per_m2": -2.3, "asymmetry": 0.83}, "C25": {"Vzz_1e21_V_per_m2": 3.13, "asymmetry": 0.45}, "O1": {"Vzz_1e21_V_per_m2": 19.6, "asymmetry": 0.02, "isotope": "17O", "quadrupole_coupling_size_MHz": 12.1, "highest_NQR_line_MHz": 3.64}, "O2": {"Vzz_1e21_V_per_m2": 19.6, "asymmetry": 0.01, "isotope": "17O", "quadrupole_coupling_size_MHz": 12.2, "highest_NQR_line_MHz": 3.65}, "O3": {"Vzz_1e21_V_per_m2": 19.6, "asymmetry": 0.04, "isotope": "17O", "quadrupole_coupling_size_MHz": 12.1, "highest_NQR_line_MHz": 3.63}, "O4": {"Vzz_1e21_V_per_m2": 19.4, "asymmetry": 0.01, "isotope": "17O", "quadrupole_coupling_size_MHz": 12.0, "highest_NQR_line_MHz": 3.6}, "O5": {"Vzz_1e21_V_per_m2": 19.6, "asymmetry": 0.01, "isotope": "17O", "quadrupole_coupling_size_MHz": 12.1, "highest_NQR_line_MHz": 3.63}, "O6": {"Vzz_1e21_V_per_m2": 19.6, "asymmetry": 0.01, "isotope": "17O", "quadrupole_coupling_size_MHz": 12.2, "highest_NQR_line_MHz": 3.65}, "O7": {"Vzz_1e21_V_per_m2": 19.8, "asymmetry": 0.02, "isotope": "17O", "quadrupole_coupling_size_MHz": 12.2, "highest_NQR_line_MHz": 3.67}, "O8": {"Vzz_1e21_V_per_m2": 19.5, "asymmetry": 0.01, "isotope": "17O", "quadrupole_coupling_size_MHz": 12.1, "highest_NQR_line_MHz": 3.62}, "Cl1": {"Vzz_1e21_V_per_m2": -0.44, "asymmetry": 0.82, "Vzz_axis": "towards a neighbouring O", "isotope": "35Cl", "quadrupole_coupling_size_MHz": 0.864, "highest_NQR_line_MHz": 0.478}, "Cl2": {"Vzz_1e21_V_per_m2": -0.32, "asymmetry": 0.96, "Vzz_axis": "at 20° to its shortest bond (to O)", "isotope": "35Cl", "quadrupole_coupling_size_MHz": 0.635, "highest_NQR_line_MHz": 0.363}}}, "structure": {"cell": {"a": 8.282, "b": 9.682, "c": 10.442, "alpha": 63.26, "beta": 67.95, "gamma": 86.24}, "sites": [["N", "1a", 0, 0, 0], ["N", "1a", 0.0134, 0.2925, 0.8122], ["N", "1a", 0.0956, 0.2364, 0.0533], ["N", "1a", 0.6904, 0.1061, 0.0212], ["N", "1a", 0.776, 0.0435, 0.2565], ["N", "1a", 0.8076, 0.3653, 0.0307], ["H", "1a", 0.0126, 0.1279, 0.2929], ["H", "1a", 0.0524, 0.4979, 0.1867], ["H", "1a", 0.0474, 0.587, 0.3033], ["H", "1a", 0.1184, 0.2325, 0.6254], ["H", "1a", 0.1653, 0.1481, 0.4339], ["H", "1a", 0.1883, 0.9527, 0.6781], ["H", "1a", 0.2175, 0.6946, 0.8725], ["H", "1a", 0.2304, 0.4723, 0.6839], ["H", "1a", 0.2489, 0.5793, 0.1678], ["H", "1a", 0.2875, 0.2833, 0.7267], ["H", "1a", 0.274, 0.3382, 0.3503], ["H", "1a", 0.3039, 0.0262, 0.0748], ["H", "1a", 0.3972, 0.1851, 0.3402], ["H", "1a", 0.4401, -0.0105, 0.9166], ["H", "1a", 0.399, 0.8514, 0.1141], ["H", "1a", 0.4633, 0.4819, 0.7937], ["H", "1a", 0.4987, 0.4281, 0.0383], ["H", "1a", 0.4793, 0.8103, 0.5686], ["H", "1a", 0.5054, 0.5245, 0.3424], ["H", "1a", 0.6299, 0.8758, 0.6216], ["H", "1a", 0.6328, 0.7088, 0.2279], ["H", "1a", 0.6813, 0.7295, 0.5582], ["H", "1a", 0.7195, 0.5423, 0.3328], ["H", "1a", 0.7206, 0.7857, 0.9521], ["H", "1a", 0.7227, 0.3082, 0.2633], ["H", "1a", 0.795, 0.3715, 0.7591], ["H", "1a", 0.8446, 0.7184, 0.7338], ["H", "1a", 0.8927, 0.1702, 0.7423], ["H", "1a", 0.9812, 0.5147, 0.6475], ["H", "1a", 0.974, 0.844, 0.2231], ["Fe", "1a", 0.8894, 0.1687, 0.0403], ["C", "1a", 0.0199, 0.862, 0.1043], ["C", "1a", 0.0207, 0.1853, 0.7447], ["C", "1a", 0.0587, 0.0314, 0.8491], ["C", "1a", 0.0964, 0.7472, 0.0651], ["C", "1a", 0.1111, 0.5948, 0.1878], ["C", "1a", 0.1159, 0.2058, 0.1851], ["C", "1a", 0.1409, 0.9247, 0.7998], ["C", "1a", 0.158, 0.781, 0.9088], ["C", "1a", 0.1965, 0.3514, 0.7741], ["C", "1a", 0.22, 0.3332, 0.9153], ["C", "1a", 0.2604, 0.2694, 0.1861], ["C", "1a", 0.275, 0.2327, 0.3362], ["C", "1a", 0.3663, 0.4043, 0.9068], ["C", "1a", 0.3864, 0.3723, 0.0427], ["C", "1a", 0.4199, 0.975, 0.0315], ["C", "1a", 0.5704, 0.0491, 0.0241], ["C", "1a", 0.6177, 0.8352, 0.5433], ["C", "1a", 0.6381, 0.5844, 0.2644], ["C", "1a", 0.7033, 0.9531, 0.3848], ["C", "1a", 0.7081, 0.5517, 0.1275], ["C", "1a", 0.7424, 0.6663, 0.9758], ["C", "1a", 0.7444, 0.4019, 0.1485], ["C", "1a", 0.8103, 0.6294, 0.8529], ["C", "1a", 0.841, 0.4775, 0.8838], ["C", "1a", 0.9067, 0.4211, 0.7633], ["O", "1a", 0.0432, 0.8442, 0.4562], ["O", "1a", 0.2036, 0.7247, 0.6162], ["O", "1a", 0.2349, 0.6632, 0.4132], ["O", "1a", 0.352, 0.9114, 0.354], ["O", "1a", 0.537, 0.1732, 0.5438], ["O", "1a", 0.6068, 0.2774, 0.6856], ["O", "1a", 0.7035, 0.0386, 0.6948], ["O", "1a", 0.831, 0.275, 0.4641], ["Cl", "1a", 0.2089, 0.7867, 0.4589], ["Cl", "1a", 0.6698, 0.1916, 0.5961]], "relaxed_in": "r²SCAN+rVV10", "starting_structure": "a measured one from the Crystallography Open Database"}, "ground_state": {"method": "r²SCAN+rVV10", "program": "dft", "energy_above_hull_meV_per_atom": 431, "magnetic_order": "none"}, "notes_on_the_results": {"notes": ["By Löwdin's projections, Cl1's p orbital along the axis of Vzz holds 1.01 electrons, and the two across it 1.01 each on average; Cl2's p orbital along the axis of Vzz holds 1.01 electrons, and the two across it 1.01 each on average. These counts move charge from anions to cations, so they compare only between sites with like neighbours, and to about 0.03 electron. In our tests an imbalance of under 0.2 electron followed the gradient poorly.", "Where the asymmetry is near 1, Vzz's sign and axis say little.", "The remaining notes are on the crystal's structure and ground state.", "Its volume ends 8% smaller than in the measured structure from which it began. The calculation leaves out thermal and zero-point expansion."]}, "run_times": {"this_property": ["r²SCAN+rVV10 single point with electric field gradients (72 atoms, 64 k-points): 36 s on 16 vCPUs (AMD EPYC).", "r²SCAN+rVV10 single point (72 atoms, 64 k-points): 48 s on 16 vCPUs (AMD EPYC).", "Together these used 22 vCPU-minutes."]}}